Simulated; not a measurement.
{"formula": "LaAlO3", "space_group": "Cmcm", "property": "infrared spectrum", "method": {"name": "r²SCAN, from the harmonic vibrations at Γ and the Born charges", "program": "dft", "known_error": "In our tests of r²SCAN on 200 measured infrared and Raman lines of 41 crystals, half of the frequencies were within 1.6% and nine in ten within 7%, soft ones worst, but no intensity was compared with a measurement."}, "notes": ["By symmetry, the optical modes are 12Ag + 12B1g + 8B2g + 10B3g, seen in Raman spectra alone; 12B1u + 14B2u + 11B3u, seen in infrared spectra alone; and 8Au, seen in neither.", "Only a few kinds of bond are examined in naming a mode's motion, so it may also stretch others.", "The lines are at their harmonic, transverse frequencies. Stability away from Γ wasn't calculated. Intensities are areas, averaged over directions and for a mole of the formula as it's written. A relative one has the largest as 100, and is null where symmetry forbids the line. Brackets give the direction of the field that is absorbed. Only the main shares of the kinetic energy are given.", "The remaining notes are on the crystal's structure and ground state.", "The gap in r²SCAN is typically 20 to 30% too narrow, by our tests."], "caution": "Some of these results are doubtful; see the notes after them.", "structure": {"cell": {"a": 12.304, "b": 7.095, "c": 10.177}, "sites": [["La", "4a", 0, 0, 0], ["La", "8e", 0.3292, 0, 0], ["Al", "4c", 0, 0.406, 0.25], ["Al", "8g", 0.1289, 0.7944, 0.25], ["O", "4c", 0, 0.9042, 0.25], ["O", "8f", 0, 0.3118, 0.0911], ["O", "8g", 0.1191, 0.5458, 0.25], ["O", "16h", 0.1773, 0.1565, 0.5936]], "relaxed_in": "r²SCAN", "starting_structure": "a calculated one from the Alexandria database"}, "values": {"infrared_active_lines": 37, "strongest_line_cm-1": 810, "its_intensity_km_per_mol": 398, "total_intensity_km_per_mol": 3670, "highest_polar_longitudinal_frequency_cm-1": 904, "lines": [{"frequency_cm-1": 82, "symmetry": "Au", "relative_intensity": null, "raman_active": false, "kinetic_energy": "La 96%"}, {"frequency_cm-1": 84, "symmetry": "B1u (∥ c)", "relative_intensity": 0, "raman_active": false, "kinetic_energy": "La 94%"}, {"frequency_cm-1": 108, "symmetry": "B1u (∥ c)", "relative_intensity": 0, "raman_active": false, "kinetic_energy": "La 82%, O 17%"}, {"frequency_cm-1": 109, "symmetry": "B2g", "relative_intensity": null, "raman_active": true, "kinetic_energy": "La 90%"}, {"frequency_cm-1": 112, "symmetry": "B2u (∥ b)", "relative_intensity": 0, "raman_active": false, "kinetic_energy": "La 93%"}, {"frequency_cm-1": 113, "symmetry": "B1g", "relative_intensity": null, "raman_active": true, "kinetic_energy": "La 93%"}, {"frequency_cm-1": 125, "symmetry": "B3u (∥ a)", "relative_intensity": 19, "raman_active": false, "kinetic_energy": "La 77%, O 15%"}, {"frequency_cm-1": 126, "symmetry": "B2g", "relative_intensity": null, "raman_active": true, "kinetic_energy": "La 91%"}, {"frequency_cm-1": 126, "symmetry": "Au", "relative_intensity": null, "raman_active": false, "kinetic_energy": "La 92%"}, {"frequency_cm-1": 135, "symmetry": "B1g", "relative_intensity": null, "raman_active": true, "kinetic_energy": "La 75%, O 17%"}, {"frequency_cm-1": 138, "symmetry": "B1u (∥ c)", "relative_intensity": 0, "raman_active": false, "kinetic_energy": "La 56%, O 42%", "motion": "stretches La–O"}, {"frequency_cm-1": 140, "symmetry": "B2u (∥ b)", "relative_intensity": 31, "raman_active": false, "kinetic_energy": "La 72%, O 16%"}, {"frequency_cm-1": 149, "symmetry": "B3g", "relative_intensity": null, "raman_active": true, "kinetic_energy": "La 95%"}, {"frequency_cm-1": 151, "symmetry": "B1u (∥ c)", "relative_intensity": 1, "raman_active": false, "kinetic_energy": "La 56%, O 43%", "motion": "stretches La–O"}, {"frequency_cm-1": 151, "symmetry": "Ag", "relative_intensity": null, "raman_active": true, "kinetic_energy": "La 78%"}, {"frequency_cm-1": 162, "symmetry": "B3u (∥ a)", "relative_intensity": 31, "raman_active": false, "kinetic_energy": "O 62%, Al 24%", "motion": "turns Al₃O₉ groups"}, {"frequency_cm-1": 163, "symmetry": "B2g", "relative_intensity": null, "raman_active": true, "kinetic_energy": "O 91%", "motion": "bends Al₃O₉ groups"}, {"frequency_cm-1": 170, "symmetry": "B1g", "relative_intensity": null, "raman_active": true, "kinetic_energy": "O 62%, Al 28%", "motion": "turns Al₃O₉ groups"}, {"frequency_cm-1": 175, "symmetry": "B2u (∥ b)", "relative_intensity": 29, "raman_active": false, "kinetic_energy": "La 69%, O 24%"}, {"frequency_cm-1": 177, "symmetry": "B2u (∥ b)", "relative_intensity": 16, "raman_active": false, "kinetic_energy": "La 81%"}, {"frequency_cm-1": 186, "symmetry": "B1g", "relative_intensity": null, "raman_active": true, "kinetic_energy": "O 56%, Al 34%", "motion": "shifts Al₃O₉ groups"}, {"frequency_cm-1": 187, "symmetry": "B3u (∥ a)", "relative_intensity": 30, "raman_active": false, "kinetic_energy": "La 41%, O 37%, Al 22%"}, {"frequency_cm-1": 190, "symmetry": "B1u (∥ c)", "relative_intensity": 4, "raman_active": false, "kinetic_energy": "O 84%", "motion": "turns Al₃O₉ groups"}, {"frequency_cm-1": 194, "symmetry": "Au", "relative_intensity": null, "raman_active": false, "kinetic_energy": "O 91%", "motion": "turns Al₃O₉ groups"}, {"frequency_cm-1": 194, "symmetry": "Ag", "relative_intensity": null, "raman_active": true, "kinetic_energy": "O 45%, Al 35%, La 20%", "motion": "shifts Al₃O₉ groups"}, {"frequency_cm-1": 215, "symmetry": "B1u (∥ c)", "relative_intensity": 99, "raman_active": false, "kinetic_energy": "O 61%, La 27%", "motion": "stretches La–O"}, {"frequency_cm-1": 220, "symmetry": "B2g", "relative_intensity": null, "raman_active": true, "kinetic_energy": "O 82%", "motion": "turns Al₃O₉ groups"}, {"frequency_cm-1": 228, "symmetry": "B3g", "relative_intensity": null, "raman_active": true, "kinetic_energy": "O 81%, Al 17%", "motion": "turns Al₃O₉ groups"}, {"frequency_cm-1": 232, "symmetry": "B2u (∥ b)", "relative_intensity": 7, "raman_active": false, "kinetic_energy": "O 65%, Al 26%", "motion": "bends Al₃O₉ groups"}, {"frequency_cm-1": 241, "symmetry": "B3g", "relative_intensity": null, "raman_active": true, "kinetic_energy": "O 80%, Al 20%"}, {"frequency_cm-1": 242, "symmetry": "B1g", "relative_intensity": null, "raman_active": true, "kinetic_energy": "O 56%, Al 38%", "motion": "bends Al₃O₉ groups"}, {"frequency_cm-1": 248, "symmetry": "Au", "relative_intensity": null, "raman_active": false, "kinetic_energy": "O 96%", "motion": "bends Al₃O₉ groups"}, {"frequency_cm-1": 255, "symmetry": "B3g", "relative_intensity": null, "raman_active": true, "kinetic_energy": "O 93%", "motion": "bends Al₃O₉ groups"}, {"frequency_cm-1": 256, "symmetry": "B1u (∥ c)", "relative_intensity": 2, "raman_active": false, "kinetic_energy": "O 92%", "motion": "bends Al₃O₉ groups"}, {"frequency_cm-1": 256, "symmetry": "B3u (∥ a)", "relative_intensity": 2, "raman_active": false, "kinetic_energy": "O 70%, Al 29%", "motion": "bends Al₃O₉ groups"}, {"frequency_cm-1": 264, "symmetry": "Ag", "relative_intensity": null, "raman_active": true, "kinetic_energy": "O 59%, Al 41%", "motion": "bends Al₃O₉ groups"}, {"frequency_cm-1": 282, "symmetry": "B2u (∥ b)", "relative_intensity": 0, "raman_active": false, "kinetic_energy": "O 90%", "motion": "bends Al₃O₉ groups"}, {"frequency_cm-1": 286, "symmetry": "B3g", "relative_intensity": null, "raman_active": true, "kinetic_energy": "O 81%, Al 19%", "motion": "bends Al₃O₉ groups"}, {"frequency_cm-1": 288, "symmetry": "B2u (∥ b)", "relative_intensity": 6, "raman_active": false, "kinetic_energy": "O 86%", "motion": "bends Al₃O₉ groups"}, {"frequency_cm-1": 288, "symmetry": "Ag", "relative_intensity": null, "raman_active": true, "kinetic_energy": "O 91%", "motion": "bends Al₃O₉ groups"}, {"frequency_cm-1": 296, "symmetry": "B1g", "relative_intensity": null, "raman_active": true, "kinetic_energy": "O 92%", "motion": "bends Al₃O₉ groups"}, {"frequency_cm-1": 311, "symmetry": "Au", "relative_intensity": null, "raman_active": false, "kinetic_energy": "O 96%", "motion": "bends Al₃O₉ groups"}, {"frequency_cm-1": 313, "symmetry": "B2g", "relative_intensity": null, "raman_active": true, "kinetic_energy": "O 95%", "motion": "bends Al₃O₉ groups"}, {"frequency_cm-1": 319, "symmetry": "B1u (∥ c)", "relative_intensity": 0, "raman_active": false, "kinetic_energy": "O 86%", "motion": "bends Al₃O₉ groups"}, {"frequency_cm-1": 322, "symmetry": "B3u (∥ a)", "relative_intensity": 70, "raman_active": false, "kinetic_energy": "O 63%, Al 37%", "motion": "bends Al₃O₉ groups"}, {"frequency_cm-1": 329, "symmetry": "B2u (∥ b)", "relative_intensity": 74, "raman_active": false, "kinetic_energy": "O 73%, Al 27%", "motion": "bends Al₃O₉ groups"}, {"frequency_cm-1": 333, "symmetry": "Au", "relative_intensity": null, "raman_active": false, "kinetic_energy": "O 75%, Al 23%", "motion": "bends Al₃O₉ groups"}, {"frequency_cm-1": 349, "symmetry": "B1g", "relative_intensity": null, "raman_active": true, "kinetic_energy": "O 83%, Al 17%", "motion": "bends Al₃O₉ groups"}, {"frequency_cm-1": 349, "symmetry": "Ag", "relative_intensity": null, "raman_active": true, "kinetic_energy": "O 85%, Al 15%", "motion": "bends Al₃O₉ groups"}, {"frequency_cm-1": 353, "symmetry": "B2g", "relative_intensity": null, "raman_active": true, "kinetic_energy": "O 96%", "motion": "bends Al₃O₉ groups"}, {"frequency_cm-1": 369, "symmetry": "B3g", "relative_intensity": null, "raman_active": true, "kinetic_energy": "O 85%", "motion": "bends Al₃O₉ groups"}, {"frequency_cm-1": 388, "symmetry": "Ag", "relative_intensity": null, "raman_active": true, "kinetic_energy": "O 95%", "motion": "bends Al₃O₉ groups"}, {"frequency_cm-1": 391, "symmetry": "B3u (∥ a)", "relative_intensity": 6, "raman_active": false, "kinetic_energy": "O 88%", "motion": "bends Al₃O₉ groups"}, {"frequency_cm-1": 417, "symmetry": "B1g", "relative_intensity": null, "raman_active": true, "kinetic_energy": "O 55%, Al 44%", "motion": "bends Al₃O₉ groups"}, {"frequency_cm-1": 419, "symmetry": "B3u (∥ a)", "relative_intensity": 4, "raman_active": false, "kinetic_energy": "O 60%, Al 39%", "motion": "bends Al₃O₉ groups"}, {"frequency_cm-1": 431, "symmetry": "B1u (∥ c)", "relative_intensity": 0, "raman_active": false, "kinetic_energy": "O 73%, Al 25%", "motion": "bends Al₃O₉ groups"}, {"frequency_cm-1": 440, "symmetry": "B2g", "relative_intensity": null, "raman_active": true, "kinetic_energy": "O 69%, Al 29%", "motion": "bends Al₃O₉ groups"}, {"frequency_cm-1": 447, "symmetry": "B2u (∥ b)", "relative_intensity": 0, "raman_active": false, "kinetic_energy": "Al 51%, O 47%", "motion": "bends Al₃O₉ groups"}, {"frequency_cm-1": 449, "symmetry": "Ag", "relative_intensity": null, "raman_active": true, "kinetic_energy": "Al 55%, O 44%", "motion": "bends Al₃O₉ groups"}, {"frequency_cm-1": 491, "symmetry": "B2u (∥ b)", "relative_intensity": 0, "raman_active": false, "kinetic_energy": "O 77%, Al 22%", "motion": "stretches Al–O symmetrically"}, {"frequency_cm-1": 494, "symmetry": "Ag", "relative_intensity": null, "raman_active": true, "kinetic_energy": "O 81%, Al 19%", "motion": "stretches Al–O symmetrically"}, {"frequency_cm-1": 495, "symmetry": "B1u (∥ c)", "relative_intensity": 32, "raman_active": false, "kinetic_energy": "O 72%, Al 26%", "motion": "bends Al₃O₉ groups"}, {"frequency_cm-1": 507, "symmetry": "B3g", "relative_intensity": null, "raman_active": true, "kinetic_energy": "O 78%, Al 21%", "motion": "bends Al₃O₉ groups"}, {"frequency_cm-1": 508, "symmetry": "Au", "relative_intensity": null, "raman_active": false, "kinetic_energy": "O 78%, Al 20%", "motion": "bends Al₃O₉ groups"}, {"frequency_cm-1": 523, "symmetry": "B3g", "relative_intensity": null, "raman_active": true, "kinetic_energy": "O 90%", "motion": "bends Al₃O₉ groups"}, {"frequency_cm-1": 612, "symmetry": "B1g", "relative_intensity": null, "raman_active": true, "kinetic_energy": "Al 62%, O 37%", "motion": "stretches Al–O"}, {"frequency_cm-1": 612, "symmetry": "B2u (∥ b)", "relative_intensity": 49, "raman_active": false, "kinetic_energy": "Al 58%, O 41%", "motion": "stretches Al–O"}, {"frequency_cm-1": 616, "symmetry": "B3u (∥ a)", "relative_intensity": 50, "raman_active": false, "kinetic_energy": "Al 56%, O 44%", "motion": "stretches Al–O"}, {"frequency_cm-1": 616, "symmetry": "Ag", "relative_intensity": null, "raman_active": true, "kinetic_energy": "Al 54%, O 46%", "motion": "stretches Al–O"}, {"frequency_cm-1": 683, "symmetry": "B2u (∥ b)", "relative_intensity": 51, "raman_active": false, "kinetic_energy": "O 73%, Al 26%", "motion": "stretches Al–O symmetrically"}, {"frequency_cm-1": 708, "symmetry": "Ag", "relative_intensity": null, "raman_active": true, "kinetic_energy": "O 75%, Al 25%", "motion": "stretches Al–O symmetrically"}, {"frequency_cm-1": 711, "symmetry": "B1g", "relative_intensity": null, "raman_active": true, "kinetic_energy": "O 77%, Al 23%", "motion": "stretches Al–O symmetrically"}, {"frequency_cm-1": 735, "symmetry": "B3u (∥ a)", "relative_intensity": 59, "raman_active": false, "kinetic_energy": "O 75%, Al 25%", "motion": "stretches Al–O"}, {"frequency_cm-1": 757, "symmetry": "B2u (∥ b)", "relative_intensity": 2, "raman_active": false, "kinetic_energy": "O 82%, Al 17%", "motion": "stretches Al–O symmetrically"}, {"frequency_cm-1": 764, "symmetry": "Ag", "relative_intensity": null, "raman_active": true, "kinetic_energy": "O 82%, Al 18%", "motion": "stretches Al–O symmetrically"}, {"frequency_cm-1": 779, "symmetry": "B1u (∥ c)", "relative_intensity": 87, "raman_active": false, "kinetic_energy": "O 52%, Al 48%", "motion": "stretches Al–O antisymmetrically"}, {"frequency_cm-1": 802, "symmetry": "B3g", "relative_intensity": null, "raman_active": true, "kinetic_energy": "O 55%, Al 45%", "motion": "stretches Al–O antisymmetrically"}, {"frequency_cm-1": 806, "symmetry": "B1g", "relative_intensity": null, "raman_active": true, "kinetic_energy": "O 77%, Al 23%", "motion": "stretches Al–O antisymmetrically"}, {"frequency_cm-1": 807, "symmetry": "B3u (∥ a)", "relative_intensity": 0, "raman_active": false, "kinetic_energy": "O 77%, Al 23%", "motion": "stretches Al–O antisymmetrically"}, {"frequency_cm-1": 810, "symmetry": "B1u (∥ c)", "relative_intensity": 100, "raman_active": false, "kinetic_energy": "O 51%, Al 49%", "motion": "stretches Al–O antisymmetrically"}, {"frequency_cm-1": 823, "symmetry": "B2g", "relative_intensity": null, "raman_active": true, "kinetic_energy": "O 53%, Al 47%", "motion": "stretches Al–O antisymmetrically"}, {"frequency_cm-1": 824, "symmetry": "B2u (∥ b)", "relative_intensity": 34, "raman_active": false, "kinetic_energy": "O 85%", "motion": "stretches Al–O"}, {"frequency_cm-1": 826, "symmetry": "Ag", "relative_intensity": null, "raman_active": true, "kinetic_energy": "O 86%", "motion": "stretches Al–O"}, {"frequency_cm-1": 827, "symmetry": "B1g", "relative_intensity": null, "raman_active": true, "kinetic_energy": "O 86%", "motion": "stretches Al–O"}, {"frequency_cm-1": 829, "symmetry": "B3u (∥ a)", "relative_intensity": 26, "raman_active": false, "kinetic_energy": "O 86%", "motion": "stretches Al–O"}, {"frequency_cm-1": 831, "symmetry": "Au", "relative_intensity": null, "raman_active": false, "kinetic_energy": "O 56%, Al 44%", "motion": "stretches Al–O antisymmetrically"}, {"frequency_cm-1": 909, "symmetry": "B3g", "relative_intensity": null, "raman_active": true, "kinetic_energy": "O 53%, Al 47%", "motion": "stretches Al–O antisymmetrically"}]}, "ground_state": {"method": "r²SCAN", "program": "dft", "energy_above_hull_meV_per_atom": 50, "magnetic_order": "none"}, "notes_on_the_results": {"notes": ["The second strongest line, at 215 cm⁻¹, is 99% as strong as the strongest, so a small error could make them change places.", "The Born charges, as means over directions and each element's atoms, are 3.99 for La, 2.48 for Al and −2.16 for O. A line's dipole needn't follow from the mean Born charges, since their principal values run from −2.85 to −1.45 for O.", "The remaining notes are on the crystal's structure and ground state.", "The crystal lies 50 meV per atom above another structure of this formula, a measured one (COD 1521190) in space group R-3c."]}, "run_times": {"this_property": ["r²SCAN DFPT Γ-point phonons, permittivity and Born charges with their ground state (30 atoms, 24 k-points, further k-points of its own for the field's response): 66 s on 16 vCPUs (AMD EPYC)."]}}